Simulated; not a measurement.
{"formula": "Sb8Se9S3", "space_group": "P-1", "property": "dielectric response", "method": {"name": "r²SCAN perturbation theory for the field, and r²SCAN+rVV10 finite displacements for the vibrations, at 0 K", "program": "dft", "known_error": "In our tests against measurements, in r²SCAN, electronic permittivities of main-group and closed-shell compounds were typically 4% too high (65 crystals), and static ones over 40 were from 6 to 130% too high, the largest worst (8, mostly measured at room temperature)."}, "notes": ["In our tests on crystals that have gaps under 1.5 eV and no Pb or Bi, the electronic permittivity was up to 40% off.", "The indices and the reflectance, at normal incidence, hold well below the gap and above the vibrations, and the polarisability is by Clausius and Mossotti's relation. A single permittivity is a mean over directions, and the single index and the reflectance follow from the mean electronic permittivity. The principal indices are listed lowest first, and the birefringence is their spread.", "Tensors have x along a and y in the plane of a and b, and a Born tensor is that of the atom at its site's listed position, with a row for each direction of the field. An element's sites are numbered in the structure's order.", "The listed frequencies are harmonic, at Γ and transverse, with each degenerate set given once. Stability away from Γ wasn't calculated.", "The values leave out spin–orbit coupling.", "The remaining notes are on the crystal's structure and ground state.", "Without spin–orbit coupling, a narrow gap in r²SCAN+rVV10 of a compound of Sb, Te, Hg or Tl can be too wide as well as too narrow."], "caution": "Some of these results are doubtful; see the notes after them.", "structure": {"cell": {"a": 7.898, "b": 11.54, "c": 12.559, "alpha": 90.37, "beta": 108.2, "gamma": 90.02}, "sites": [["Sb", "2i", 0.0493, 0.0288, 0.3581], ["Sb", "2i", 0.1053, 0.171, 0.9699], ["Sb", "2i", 0.1381, 0.6721, 0.5292], ["Sb", "2i", 0.1985, 0.5413, 0.1464], ["Sb", "2i", 0.3139, 0.4683, 0.8601], ["Sb", "2i", 0.3562, 0.3255, 0.4668], ["Sb", "2i", 0.3852, 0.8298, 0.0282], ["Sb", "2i", 0.4452, 0.9642, 0.6465], ["Se", "2i", 0.0241, 0.306, 0.7915], ["Se", "2i", 0.0596, 0.4459, 0.3689], ["Se", "2i", 0.098, 0.6306, 0.9469], ["Se", "2i", 0.2277, 0.8086, 0.7103], ["Se", "2i", 0.2669, 0.1867, 0.2876], ["Se", "2i", 0.3109, 0.0521, 0.8715], ["Se", "2i", 0.3503, 0.8682, 0.4486], ["Se", "2i", 0.4382, 0.5566, 0.6272], ["Se", "2i", 0.4806, 0.6962, 0.2111], ["S", "2i", 0.1478, 0.1194, 0.5452], ["S", "2i", 0.1834, 0.9383, 0.1169], ["S", "2i", 0.3996, 0.382, 0.0477]], "relaxed_in": "r²SCAN+rVV10", "starting_structure": "an ordered model of a disordered alloy, made by putting other elements into a structure from the Materials Project or the Crystallography Open Database and relaxing it with the learned potential PET-OMat"}, "values": {"static_permittivity": 64.6, "electronic_permittivity": 13.5, "ionic_permittivity": 51.0, "refractive_index": 3.68, "principal_refractive_indices": [3.039, 3.902, 4.016], "birefringence": 0.978, "reflectance_below_the_gap": 0.328, "electronic_polarisability_Å3_per_formula_unit": 105, "static_permittivity_tensor": [[91.4, -0.4, -0.6], [-0.4, 90.1, -1.1], [-0.6, -1.1, 12.2]], "electronic_permittivity_tensor": [[16.1, 0.1, -0.1], [0.1, 15.2, -0.11], [-0.1, -0.11, 9.24]], "born_charges_e": [{"site": "Sb1", "mean": 4.53, "tensor": [[6.86, -0.18, 0.13], [-0.05, 4.11, -1.0], [0.34, -0.53, 2.62]]}, {"site": "Sb2", "mean": 4.4, "tensor": [[5.35, -0.71, -0.53], [-0.63, 6.11, -1.2], [-0.33, -0.01, 1.74]]}, {"site": "Sb3", "mean": 4.58, "tensor": [[5.05, 0.58, -0.46], [0.45, 6.83, 1.78], [-0.17, 0.05, 1.85]]}, {"site": "Sb4", "mean": 4.33, "tensor": [[6.65, 0.38, -0.19], [0.48, 3.94, 0.5], [0.02, 0.26, 2.41]]}, {"site": "Sb5", "mean": 4.62, "tensor": [[7.04, -0.32, 0.16], [-0.4, 4.0, 0.86], [-0.1, 0.49, 2.82]]}, {"site": "Sb6", "mean": 4.44, "tensor": [[5.12, -0.54, 0.51], [-0.39, 6.4, 1.38], [0.15, 0.01, 1.81]]}, {"site": "Sb7", "mean": 4.7, "tensor": [[5.2, 0.74, 0.44], [0.59, 6.83, -2.1], [0.26, -0.24, 2.08]]}, {"site": "Sb8", "mean": 4.44, "tensor": [[6.83, 0.2, -0.17], [0.03, 4.05, -0.72], [-0.39, -0.39, 2.43]]}, {"site": "Se1", "mean": -2.54, "tensor": [[-3.56, -0.04, 0.09], [0.05, -2.77, 0.95], [-0.02, -0.02, -1.28]]}, {"site": "Se2", "mean": -3.34, "tensor": [[-4.61, -0.07, 0.01], [-0.06, -4.03, 0.33], [0.1, 0.27, -1.37]]}, {"site": "Se3", "mean": -3.24, "tensor": [[-3.95, 0, 0.19], [0.02, -4.04, -1.13], [0.08, -1.06, -1.72]]}, {"site": "Se4", "mean": -2.75, "tensor": [[-3.69, 0, 0.03], [-0.07, -3.21, -1.24], [0.01, 0.17, -1.35]]}, {"site": "Se5", "mean": -2.65, "tensor": [[-3.64, 0.01, -0.05], [0.07, -3.1, -1.05], [0, -0.12, -1.21]]}, {"site": "Se6", "mean": -3.45, "tensor": [[-4.8, -0.06, 0.05], [0.05, -4.09, -0.24], [-0.01, -0.34, -1.45]]}, {"site": "Se7", "mean": -3.25, "tensor": [[-4.03, 0.05, 0.09], [0, -3.91, 1.23], [-0.03, 1.13, -1.79]]}, {"site": "Se8", "mean": -2.81, "tensor": [[-3.86, 0.04, 0.02], [0.01, -3.46, 0.03], [-0.02, 0.22, -1.1]]}, {"site": "Se9", "mean": -2.83, "tensor": [[-3.71, 0.1, -0.03], [-0.1, -3.43, 1.36], [0.05, -0.02, -1.37]]}, {"site": "S1", "mean": -3.18, "tensor": [[-4.0, -0.13, -0.05], [-0.04, -3.55, 1.08], [0.05, 0.76, -1.99]]}, {"site": "S2", "mean": -2.95, "tensor": [[-4.31, 0.03, -0.02], [-0.04, -3.52, 0.03], [0.07, -0.04, -1.02]]}, {"site": "S3", "mean": -3.07, "tensor": [[-3.94, -0.06, -0.22], [0.03, -3.16, -0.84], [-0.07, -0.6, -2.11]]}], "infrared_active_frequencies_cm-1": [19, 30, 34, 36, 38, 48, 49, 54, 55, 55, 56, 62, 63, 66, 67, 71, 73, 79, 82, 88, 89, 92, 93, 94, 105, 107, 115, 124, 125, 130, 131, 141, 142, 146, 151, 153, 154, 160, 164, 166, 168, 171, 178, 180, 181, 187, 196, 200, 201, 206, 212, 217, 226, 253, 282, 316, 317], "permittivity_that_each_adds": [0.04, 0.15, 1.21, 2.3, 7.48, 2.9, 2.72, 0.11, 0.35, 0.24, 0.29, 0.62, 0.32, 10.1, 0.33, 0.81, 0.58, 0.27, 0.8, 1.53, 10.6, 2.17, 0.17, 0.14, 0.05, 0.16, 0.28, 0.06, 0.27, 0.03, 0.1, 0.09, 0.23, 0.25, 0.06, 0.11, 0.38, 0.12, 1.07, 0.13, 0.08, 0.1, 0.04, 0.13, 0.17, 0.08, 0.04, 0.21, 0.07, 0.14, 0.01, 0.05, 0.01, 0.16, 0.05, 0.07, 0.01], "other_optical_frequencies_cm-1": [32, 33, 42, 44, 47, 48, 53, 54, 56, 56, 62, 64, 67, 69, 72, 75, 79, 83, 87, 88, 93, 97, 101, 103, 106, 110, 112, 118, 120, 121, 124, 126, 128, 134, 138, 141, 146, 153, 155, 158, 162, 165, 167, 176, 177, 182, 184, 186, 189, 193, 201, 205, 207, 210, 215, 217, 257, 276, 312, 314], "highest_polar_longitudinal_frequency_cm-1": 320}, "ground_state": {"method": "r²SCAN+rVV10", "program": "dft", "energy_above_hull_meV_per_atom": 3, "magnetic_order": "none"}, "notes_on_the_results": {"notes": ["The least direct gap is only 1.24 eV in r²SCAN, whose gaps are usually too narrow, so the electronic permittivity and the figures that follow from it may be too large. In our tests r²SCAN's ε∞ was 7% above measurement in GaAs, but 29% in Cu₂O, whose band edge has d states.", "Of the 51.0 that the ions add to the mean permittivity, 10.6 comes from the vibration at 89 cm⁻¹ (kinetic energy 55% Se and 36% Sb), 10.1 from that at 66 cm⁻¹ (59% Sb and 39% Se) and 7.48 from that at 38 cm⁻¹ (61% Sb and 33% Se). The lowest vibration that adds 0.1 or more is at 30 cm⁻¹ (57% Sb and 38% Se), and adds 0.15. The polar vibrations' mean frequency, weighted by what each adds and taken over inverse squares, is 56 cm⁻¹.", "The lowest optical vibration's kinetic energy is 63% Sb and 33% Se, and the highest one's 79% S and 19% Sb.", "The lowest frequency is too near zero to tell whether the crystal would distort, since for such a vibration a real one under 20 cm⁻¹ can't be told from an imaginary one.", "The structure's symmetry forbids piezoelectricity."]}, "run_times": {"this_property": ["r²SCAN+rVV10 finite-difference Γ-point phonons with their ground state, 2 runs (40 atoms): 54 min (24 k-points) and 3.0 h (84 k-points) on 16 vCPUs (AMD EPYC).", "r²SCAN DFPT permittivity and Born charges with their ground state (40 atoms, 24 k-points, further k-points of its own for the field's response): 11 min on 16 vCPUs (AMD EPYC).", "Together these used 66 vCPU-hours."]}}